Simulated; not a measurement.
{"formula": "KBa2TcO6", "space_group": "P2_1/c", "property": "refractive index and optical absorption", "method": {"name": "r²SCAN by independent particles, moved to HSE06's gap, without excitons, local fields, phonons or spin–orbit coupling", "program": "dft", "known_error": "In our tests on 54 crystals with direct gaps over 1.2 eV, it missed the refractive index measured below the gap by 3% on average, while Abbe numbers were about a quarter too high, and absorption near the edge was often only half the measured."}, "notes": ["The onsets share the error of HSE06's gap. In our tests on 25 oxides of early transition metals to which it gave 2 to 4 eV, HSE06 missed the measured gap, mostly an edge of absorption, by 0.4 eV on average, and was usually too wide.", "The remaining notes are on the crystal's structure and ground state.", "The gap in r²SCAN is typically 20 to 30% too narrow, by our tests."], "values": {"refractive_index_at_long_wavelengths": 2.25, "electronic_permittivity": 5.07, "refractive_index_at_589_nm": 2.45, "refractive_index_at_589_nm_by_polarisation": {"at 3° from c": 2.43, "along b": 2.46, "nearly perpendicular to the bc plane": 2.46}, "birefringence_at_long_wavelengths": 0.025, "birefringence_at_589_nm": 0.031, "abbe_number": null, "onset_of_direct_absorption_at_1_per_μm_eV": 2.85, "onset_above_band_gap_eV": 0.27, "onset_of_direct_absorption_at_10_per_μm_eV": 3.1, "direct_absorption_at_589_nm_per_μm": 0, "efficiency_of_an_ideal_solar_cell_0.5_μm_thick_by_direct_absorption_percent": 6.2}, "structure": {"cell": {"a": 6.008, "b": 6.268, "c": 10.486, "beta": 124.96}, "sites": [["K", "2a", 0, 0, 0], ["Ba", "4e", 0.2361, 0.0505, 0.747], ["Tc", "2d", 0.5, 0, 0.5], ["O", "4e", 0.2078, 0.1652, 0.4636], ["O", "4e", 0.287, 0.748, 0.9467], ["O", "4e", 0.3757, 0.036, 0.2914]], "relaxed_in": "r²SCAN", "starting_structure": "a guess, made by putting other elements into another crystal's structure, and relaxing or resizing it with learned potentials"}, "ground_state": {"method": "r²SCAN", "program": "dft", "energy_above_hull_meV_per_atom": 4, "magnetic_order": "none"}, "notes_on_the_results": {"notes": ["Every transition is moved up by 0.91 eV, which makes the least direct gap 2.67 eV, as in HSE06. The band gap in HSE06 is 2.58 eV, and without phonons nothing is absorbed between the two.", "The transition across r²SCAN's least direct gap, at Γ, is forbidden or nearly so: its Kane energy 2|p|²/m is under 0.01 eV. The first transition at that point whose mean Kane energy is 1 eV or more lies 1.10 eV higher.", "Some polarisation reaches 1 per μm at 2.82 eV, and at 2.93 eV all of them do, a spread of 0.11 eV. The first polarisation lies along b and the last perpendicular to the bc plane, 90° apart.", "Up to 10 eV, the mean ε₂, smoothed by 0.1 eV, has peaks of 9.7 at 3.9 eV, 4.3 at 5.1 eV, 6.1 at 8.0 eV and 6.4 at 9.3 eV.", "The mean index rises by 0.2146 from 656 to 486 nm, for an Abbe number of 6.8, which doesn't count, since the crystal absorbs at or near those wavelengths.", "Sunlight (AM1.5G) offers 5.3 mA/cm² above the band gap of 2.58 eV, of which a film 500 nm thick on a mirror, with no reflection at its front, absorbs 3.0 by direct transitions. With only the radiative loss of a perfect absorber with that gap, a film's efficiency would be 6.2%."]}, "run_times": {"this_property": ["HSE06 single point with band energies (20 atoms, 36 k-points, bands at 8 k-points): 28 s on 16 vCPUs (AMD EPYC).", "r²SCAN single point with independent-particle optics (20 atoms, 60 k-points, 177 bands, k·p interpolation between the k-points): 3.0 min on 4 vCPUs (Intel Xeon).", "r²SCAN single point with independent-particle optics (20 atoms, 60 k-points, 1 k-point for the optics, 60 empty bands): 38 s on 4 vCPUs (AMD EPYC).", "Together these used 22 vCPU-minutes."]}}